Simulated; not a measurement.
{"formula": "Cu2TeCl2", "space_group": "P-1", "property": "relaxed structure and formation energy", "method": {"name": "r²SCAN+rVV10", "program": "dft", "known_error": "On compounds with a large volume per atom in our tests, it missed measured formation enthalpies by 0.06 eV per atom and volumes by 1.7% on average. Its competing phases and elements may have used any of our builds. Put on one zero, their energies agreed within 0.13 meV per atom in nine of ten, but about one magnetic run in fifty ended in another state."}, "notes": ["The values with spin–orbit coupling rest on a further run, with no atom moved. All the others leave it out.", "The hull is built from a list of measured and predicted phases of these elements, in the same method. Most of those were relaxed by a learned potential and then loosely by DFT, which in a few left the potential's cell as it was.", "In our tests the cohesive energies of 22 transition metals missed by 0.4 eV per atom on average, and a compound carries its elements' errors in proportion.", "A label such as Cu1 counts that element's sites, in the structure's order.", "The formation energy is relative to fcc Cu, trigonal Te and Cl₂ molecules.", "Our list of phases has no other structure of this formula, so none was compared.", "r²SCAN binds monovalent Cu in halides too weakly against divalent Cu and the metal, by 0.3 to 0.5 eV for each Cu atom in our tests against measurement. So it makes the real CuCl, CuBr and CuI unstable, and halides with less Cu too stable.", "Its two gaps alone don't show whether spin–orbit coupling has inverted the bands.", "r²SCAN+rVV10 puts Cu's and Ag's filled d levels too high, so such a compound's gap is typically 1 to 2 eV too narrow, and can close."], "caution": "Some of these results are doubtful; see the notes after them.", "values": {"formation_energy_eV_per_atom": -0.512, "energy_above_hull_meV_per_atom": 21, "cohesive_energy_eV_per_atom": 3.19, "band_gap_eV": 0.08, "gap_is_direct": false, "least_direct_gap_eV": 0.2, "density_g_per_cm3": 5.09, "volume_Å3_per_atom": 21.23, "magnetic_order": "none", "formation_energy_with_spin_orbit_eV_per_atom": -0.511, "band_gap_with_spin_orbit_eV": 0.1, "least_direct_gap_with_spin_orbit_eV": 0.26, "dimensions_of_bonding": 3, "is_polar": false, "nearest_neighbours_Å": {"Cu–Cl": 2.27, "Cu–Te": 2.51}, "neighbours": {"Cu1": "4 Cl (2 at 2.27 to 2.44 and 2 at 2.77 to 2.88 Å) and 2 Te at 2.51 and 2.80 Å [CuCl₄Te₂ octahedron, uneven bonds, angles 79 to 97°]", "Cu2": "4 Cl (2 at 2.27 to 2.29, 1 at 2.79 and 1 at 3.15 Å) and 2 Te at 2.53 and 2.62 Å [CuCl₄Te₂ octahedron, uneven bonds, angles 74 to 97°]", "Te": "4 Cu at 2.51 to 2.80 Å and 1 Te at 3.11 Å", "Cl1": "4 Cu (2 at 2.29 to 2.44 and 2 at 2.77 to 2.79 Å, the nearest two 169° apart)", "Cl2": "4 Cu (2 at 2.27, 1 at 2.88 and 1 at 3.15 Å, the nearest two 100° apart)"}, "shortest_distances_of_other_pairs_Å": {"Cu–Cu": 3.38}, "lowest_mixture_of_other_formulas": [{"formula": "Cu3Cl4", "space_group": "I-42m", "share_of_atoms": 0.583, "formation_energy_eV_per_atom": -0.725, "structure_is_from": "OQMD"}, {"formula": "CuTe2Cl", "space_group": "P2_1/c", "share_of_atoms": 0.267, "formation_energy_eV_per_atom": -0.372, "structure_is_from": "the Materials Project"}, {"formula": "Cu5Te4", "space_group": "Pmm2", "share_of_atoms": 0.15, "formation_energy_eV_per_atom": -0.076, "structure_is_from": "our own calculations"}], "energy_above_that_mixture_meV_per_atom": 21}, "structure": {"cell": {"a": 6.094, "b": 6.346, "c": 6.547, "alpha": 61.69, "beta": 81.25, "gamma": 72.24}, "sites": [["Cu", "2i", -0.014, 0.1426, 0.176], ["Cu", "2i", 0.4917, 0.7023, 0.171], ["Te", "2i", 0.2633, 0.4508, 0.1053], ["Cl", "2i", 0.247, 0.1203, 0.7987], ["Cl", "2i", 0.239, 0.7976, 0.4274]], "relaxed_in": "r²SCAN+rVV10", "before_relaxation": {"source": "a calculated one from the Alexandria database", "space_group": "P-1", "cell": {"a": 6.293, "b": 6.431, "c": 6.98, "alpha": 63.6, "beta": 84.37, "gamma": 71.17}, "sites": [["Cu", "2i", 0.0023, 0.1407, 0.1477], ["Cu", "2i", 0.4974, 0.701, 0.1681], ["Te", "2i", 0.2781, 0.4617, 0.0881], ["Cl", "2i", 0.2329, 0.1446, 0.8042], ["Cl", "2i", 0.2554, 0.8147, 0.3935]]}}, "notes_on_the_results": {"notes": ["DFT reaches this structure both by itself and after a learned potential has taken the relaxation's first steps. No distortion of lower symmetry was looked for, except any that an order of spins or orbitals brings, so the crystal may be unstable against one.", "With a gap as narrow as this crystal's, r²SCAN+rVV10 can put the wrong valley lowest, as it does in Ge.", "Through its 2 Te and 4 Cl, each Cu shares edges with 7 Cu, and corners with 4 Cu (Cu–Cl/Te–Cu 163 to 170°).", "The crystal's strongest bonds, judged by their lengths, formed layers before its relaxation, and now form a three-dimensional network. A bond that joins them, Cu–Cl, has shortened from 3.53 to 2.88 Å.", "No lower state came from starting with parallel or opposed spins.", "The band gap is indirect, from a point near k = (0.13, 0.17, 0.07) to a point near k = (0.08, 0.47, 0.19). The least direct gap lies at a point near k = (0, 0.51, 0.14). Here k is in the reciprocal axes of the conventional cell."]}, "run_times": {"relaxation_and_ground_state": ["The learned potential PET-MAD, first guess at the structure, which DFT may not use (10 atoms): 22 s on 4 vCPUs (AMD EPYC).", "r²SCAN+rVV10 single point, 9 runs (10 atoms): from 9 s (4×4×4 k-mesh) to 41 s (48 k-points, spin-polarised) on 4 vCPUs, summing to 3.2 min.", "r²SCAN+rVV10 relaxation, 2 runs (10 atoms): 3 s (210 k-points, 2 steps) and 5 s (100 k-points, 11 steps) on one H100 GPU.", "r²SCAN+rVV10 relaxation, 2 runs (10 atoms): 17 s (48 k-points, 7 steps) and 28 s (60 k-points, 2 steps) on 4 vCPUs (Intel Xeon).", "r²SCAN+rVV10 single point with band energies, 4 runs (10 atoms, 5×5×5 k-mesh): from 14 s (bands at 45 k-points) to 38 s (bands at 324 k-points) on 4 vCPUs, summing to 1.7 min.", "r²SCAN+rVV10+SOC single point with band energies (10 atoms, 4×4×4 k-mesh, bands at 16 k-points): 59 s on 4 vCPUs (Intel Xeon 6975P-C).", "r²SCAN+rVV10+SOC single point with band energies (10 atoms, 4×4×4 k-mesh, with a search for the band edges over many further k-points): 13 s on 16 vCPUs (AMD EPYC).", "Together these used 31 vCPU-minutes and 9 s of an H100."]}}